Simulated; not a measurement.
{"formula": "Ba4GdPd3O12", "space_group": "C2/m", "property": "relaxed structure and formation energy", "method": {"name": "r²SCAN", "program": "dft", "known_error": "On oxides and halides in our tests, it missed measured formation enthalpies by 0.07 eV per atom and volumes by 1% on average. Its competing phases and elements may have used any of our builds. Put on one zero, their energies agreed within 0.13 meV per atom in nine of ten, but about one magnetic run in fifty ended in another state."}, "notes": ["A learned potential took the relaxation's first steps, and DFT finished it. No distortion of lower symmetry was looked for, except any that an order of spins or orbitals brings, so the crystal may be unstable against one.", "The hull is built from a list of measured and predicted phases of these elements, in the same method. Most of those were relaxed by a learned potential and then loosely by DFT, which in a few left the potential's cell as it was.", "In our tests the cohesive energies of 22 transition metals missed by 0.4 eV per atom on average, and a compound carries its elements' errors in proportion.", "The states at the Fermi level are averaged over about 0.1 eV.", "A label such as Ba1 counts that element's sites, in the structure's order.", "Our list of phases has no other structure of this formula, so none was compared.", "Without a U, r²SCAN can turn an insulating oxide or halide with moments into a metal.", "r²SCAN can choose the wrong magnetic order in a metal."], "caution": "Some of these results are doubtful; see the notes after them.", "values": {"formation_energy_eV_per_atom": -2.011, "energy_above_hull_meV_per_atom": 4, "cohesive_energy_eV_per_atom": 4.94, "band_gap_eV": 0.0, "states_at_fermi_level_per_eV_per_atom": 0.41, "unenhanced_sommerfeld_coefficient_mJ_per_K2_per_mol_of_atoms": 0.97, "density_g_per_cm3": 6.78, "volume_Å3_per_atom": 14.92, "magnetic_order": "ferromagnetic", "kind_of_order_is_decided_in_this_method": true, "net_moment_μB_per_formula_unit": 6.0, "dimensions_of_bonding": 3, "is_polar": false, "nearest_neighbours_Å": {"Pd–O": 1.95, "Gd–O": 2.22, "Ba–O": 2.77}, "neighbours": {"Ba1": "11 O at 2.77 to 3.30 Å [1 more O at 3.59 Å]", "Ba2": "12 O at 2.80 to 3.34 Å [distorted BaO₁₂ cuboctahedron]", "Gd": "6 O (4 at 2.22 and 2 at 2.23 Å) [GdO₆ octahedron, angles 86 to 94°]", "Pd1 and Pd2": "6 O at 1.95 to 2.04 Å [PdO₆ octahedron, angles 80 to 98°]", "O1": "1 Pd at 1.95 Å, 1 Gd at 2.23 Å and 3 Ba (1 at 2.80 and 2 at 2.97 Å)", "O2 and O4": "2 Pd at 2.00 to 2.04 Å (82° apart) and 4 Ba at 2.77 to 3.30 Å", "O3": "1 Pd at 1.95 Å, 1 Gd at 2.22 Å and 4 Ba at 2.80 to 3.34 Å"}, "shortest_distances_of_other_pairs_Å": {"Pd–Pd": 2.66, "Ba–Pd": 3.48, "Ba–Gd": 3.67, "Ba–Ba": 3.95}, "lowest_mixture_of_other_formulas": [{"formula": "BaPdO3", "space_group": "P6_3cm", "share_of_atoms": 0.667, "formation_energy_eV_per_atom": -1.664, "structure_is_by_analogy": true}, {"formula": "Ba5Pd2O9", "space_group": "P321", "share_of_atoms": 0.133, "formation_energy_eV_per_atom": -2.133, "structure_is_by_analogy": true}, {"formula": "Gd2O3", "space_group": "Ia-3", "share_of_atoms": 0.125, "formation_energy_eV_per_atom": -3.722, "structure_is_from": "the Materials Project"}, {"formula": "BaO2", "space_group": "I4/mmm", "share_of_atoms": 0.075, "formation_energy_eV_per_atom": -2.087, "structure_is_from": "the Materials Project"}], "energy_above_that_mixture_meV_per_atom": 4}, "structure": {"cell": {"a": 10.178, "b": 5.858, "c": 10.835, "beta": 112.49}, "sites": [["Ba", "4i", 0.1301, 0, 0.3804], ["Ba", "4i", 0.2756, 0, 0.8581], ["Gd", "2a", 0, 0, 0], ["Pd", "2d", 0, 0.5, 0.5], ["Pd", "4i", 0.4294, 0, 0.2368], ["O", "4i", 0.2366, 0, 0.1001], ["O", "4i", 0.378, 0, 0.6076], ["O", "8j", 0.0117, 0.2592, 0.8555], ["O", "8j", 0.1144, 0.2751, 0.6402]], "relaxed_in": "r²SCAN", "before_relaxation": {"source": "a guess, made by putting other elements into another crystal's structure, and relaxing or resizing it with learned potentials", "space_group": "C2/m", "cell": {"a": 10.161, "b": 5.856, "c": 10.832, "beta": 112.57}, "sites": [["Ba", "4i", 0.1305, 0, 0.3788], ["Ba", "4i", 0.2772, 0, 0.8623], ["Gd", "2a", 0, 0, 0], ["Pd", "2d", 0, 0.5, 0.5], ["Pd", "4i", 0.4287, 0, 0.2372], ["O", "4i", 0.235, 0, 0.1032], ["O", "4i", 0.3776, 0, 0.6074], ["O", "8j", 0.0158, 0.2609, 0.8587], ["O", "8j", 0.1144, 0.2753, 0.6396]]}}, "notes_on_the_results": {"notes": ["Through its 11 O, Ba1 shares faces with 7 Ba and 5 Pd, edges with 1 Gd and 1 Pd, and corners with 8 Ba and 3 Pd. Through its 12 O, Ba2 shares faces with 7 Ba, 3 Gd and 4 Pd, and corners with 8 Ba and 3 Pd. Through its 6 O, Gd shares faces with 6 Ba, edges with 2 Ba, and corners with 6 Pd. Through its 6 O, Pd1 shares faces with 6 Ba and 2 Pd, and corners with 6 Ba. Through its 6 O, Pd2 shares faces with 6 Ba and 1 Pd, an edge with 1 Ba, and corners with 3 Ba and 3 Gd.", "The formation energy is relative to bcc Ba, ferromagnetic hcp Gd, fcc Pd (ferromagnetic in r²SCAN, unlike the real metal; the moments lower that metal by about 10 meV per Pd atom) and O₂ molecules.", "The relaxed crystal is itself among the listed phases, one built by analogy with a form of Ba₄NdIr₃O₁₂.", "Its Fermi level lies about 0.2 eV below a gap of about 2.0 eV, with 1 hole between them for every 20 atoms. A functional without exact exchange, or a high symmetry, can spread out a carrier that the real crystal traps."]}, "run_times": {"relaxation_and_ground_state": ["The learned potential PET-OMat, first guess at the structure, which DFT may not use (20 atoms): 19 s on 4 vCPUs (AMD EPYC).", "r²SCAN single point (20 atoms, 32 k-points, spin-polarised): 59 s on 4 vCPUs (Intel Xeon).", "r²SCAN single point, 18 runs (spin-polarised): from 8 s (20 atoms, 108 k-points, light settings) to 4.0 min (80 atoms, 120 k-points) on 16 vCPUs, summing to 14 min.", "r²SCAN relaxation (20 atoms, 147 k-points, spin-polarised, 6 steps): 27 s on 16 vCPUs (AMD EPYC).", "r²SCAN single point with band energies, 3 runs (20 atoms, 480 k-points, spin-polarised): from 40 s (bands at 45 k-points) to 3.6 min (bands at 232 k-points) on 16 vCPUs, summing to 5.0 min.", "Together these used 5.3 vCPU-hours."]}}